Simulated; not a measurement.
{"formula": "In3AlO6", "space_group": "R-3", "property": "band gap under pressure", "method": {"name": "r²SCAN, from cells of slightly less and more volume with the shape and atoms relaxed, at 0 K", "program": "dft", "known_error": "In our tests of r²SCAN on nine mostly stiff crystals without moments, the gap's dE/d ln V was on average 1.0 eV from the measured one and its dE/dP 7 meV per GPa, though a soft crystal's error per GPa can be many times that."}, "notes": ["The remaining notes are on the crystal's structure and ground state.", "The gap of an oxide of Zn, Cd, In or tetravalent Sn in r²SCAN is often half the real one."], "values": {"gap_slope_with_pressure_meV_per_GPa": 38.5, "gap_slope_with_log_volume_eV": -6.96, "least_direct_gap_slope_with_log_volume_eV": -6.27, "hydrostatic_bulk_modulus_GPa": 181}, "structure": {"cell": {"a": 8.849, "c": 10.463}, "sites": [["In", "18f", 0.0422, 0.2669, 0.2066], ["Al", "3a", 0, 0, 0], ["Al", "3b", 0, 0, 0.5], ["O", "18f", 0.0247, 0.1979, 0.4031], ["O", "18f", 0.0266, 0.1829, 0.8878]], "relaxed_in": "r²SCAN", "starting_structure": "a calculated one from the Alexandria database"}, "ground_state": {"method": "r²SCAN", "program": "dft", "energy_above_hull_meV_per_atom": 25, "band_gap_eV": 2.37, "magnetic_order": "none"}, "notes_on_the_results": {"notes": ["With 2% less and more volume (steps of 0.02 in ln V), and the shape and atoms relaxed, the pressure changes by +3.78 and −3.46 GPa, which is a bulk modulus of 181 GPa. Each 1% of volume changes a by 0.30% and c by 0.41%.", "The r²SCAN gap changes by +141 meV when squeezed and by −138 meV when stretched, so dE/d ln V is −6.96 eV and dE/dP is 38.5 meV per GPa.", "The least direct gap changes by +126 meV when squeezed and by −125 meV when stretched, so its dE/d ln V is −6.27 eV and its dE/dP is 34.7 meV per GPa."]}, "run_times": {"this_property": ["r²SCAN relaxation in a fixed cell, 5 runs (20 atoms, 196 k-points): from 14 s (3 steps) to 43 s (5 steps) on 16 vCPUs (AMD EPYC), summing to 2.0 min.", "r²SCAN single point with band energies, 3 runs (20 atoms, 54 k-points, bands at 40 k-points): 5 to 6 s each on 16 vCPUs (AMD EPYC), summing to 17 s.", "Together these used 36 vCPU-minutes."]}}